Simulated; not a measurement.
{"formula": "CsPBr3", "space_group": "P-1", "property": "electric field gradients and quadrupole couplings", "method": {"name": "r²SCAN+rVV10", "program": "dft", "known_error": "In our tests on 74 crystals, 83 quadrupole couplings of various elements lay typically 10% from the measured ones, and within 25% four times in five, though small ones can be far off."}, "notes": ["The gradients are for atoms at rest. Vzz is the tensor's principal value of largest size. A coupling is the size of eQVzz/h, for the isotope's tabulated quadrupole moment Q (Stone, IAEA, INDC(NDS)-0833, 2021). A site's number counts its element's sites in the structure's order.", "The remaining notes are on the crystal's structure and ground state.", "The gap of a halide in r²SCAN+rVV10 is typically 25 to 35% too narrow, by our tests."], "caution": "The crystal's structure or ground state is in some doubt; see the notes after the results.", "values": {"sites": {"Cs": {"Vzz_1e21_V_per_m2": 6.91, "asymmetry": 0.07, "isotope": "133Cs", "quadrupole_coupling_size_MHz": 0.573, "highest_NQR_line_MHz": 0.123}, "P": {"Vzz_1e21_V_per_m2": -12.1, "asymmetry": 0.46}, "Br1": {"Vzz_1e21_V_per_m2": 58.1, "asymmetry": 0.05, "Vzz_axis": "towards a neighbouring P", "isotope": "79Br", "quadrupole_coupling_size_MHz": 434, "highest_NQR_line_MHz": 217}, "Br2": {"Vzz_1e21_V_per_m2": 60.4, "asymmetry": 0.1, "Vzz_axis": "towards a neighbouring P", "isotope": "79Br", "quadrupole_coupling_size_MHz": 451, "highest_NQR_line_MHz": 226}, "Br3": {"Vzz_1e21_V_per_m2": 5.08, "asymmetry": 0.33, "Vzz_axis": "towards a neighbouring Br", "isotope": "79Br", "quadrupole_coupling_size_MHz": 37.9, "highest_NQR_line_MHz": 19.3}}}, "structure": {"cell": {"a": 6.193, "b": 6.975, "c": 8.699, "alpha": 68.42, "beta": 91.19, "gamma": 89.93}, "sites": [["Cs", "2i", 0.256, 0.1723, 0.1494], ["P", "2i", 0.1821, 0.5106, 0.4909], ["Br", "2i", 0.2283, 0.1635, 0.6096], ["Br", "2i", 0.2293, 0.6056, 0.7117], ["Br", "2i", 0.2519, 0.7235, 1.0515]], "relaxed_in": "r²SCAN+rVV10", "starting_structure": "a calculated one from the Alexandria database"}, "ground_state": {"method": "r²SCAN+rVV10", "program": "dft", "energy_above_hull_meV_per_atom": 78, "magnetic_order": "none"}, "notes_on_the_results": {"notes": ["By Löwdin's projections, Br1's p orbital along the axis of Vzz holds 1.34 electrons, and the two across it 1.90 each on average; Br2's p orbital along the axis of Vzz holds 1.31 electrons, and the two across it 1.89 each on average; Br3's p orbital along the axis of Vzz holds 1.81 electrons, and the two across it 1.84 each on average. These counts move charge from anions to cations, so they compare only between sites with like neighbours, and to about 0.03 electron. In our tests such counts followed large changes of a gradient, but not always those of about 10%.", "The remaining notes are on the crystal's structure and ground state.", "The crystal's relaxation moved far from the starting structure."]}, "run_times": {"this_property": ["r²SCAN+rVV10 single point with electric field gradients (10 atoms, 120 k-points): 15 s on 16 vCPUs (Intel Xeon).", "r²SCAN+rVV10 single point (10 atoms, 120 k-points): 10 s on 16 vCPUs (Intel Xeon).", "Together these used 6.7 vCPU-minutes."]}}